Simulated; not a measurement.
{"formula": "Nb10Si6B", "space_group": "P-31m", "property": "optical response and colour of a metal", "method": {"name": "r²SCAN", "program": "dft", "known_error": "In our tests on 21 metals, its reflectance near 633 nm missed the measured one by 4 percentage points in the median, but by 19 to 28 in copper, TiN and AuAl₂, and in an earlier test by 38 in VN."}, "notes": ["The spectrum is that of independent particles, without local fields or spin–orbit coupling. The free electrons' damping isn't calculated, but taken as 0.1 eV. The transitions between bands are smeared by 0.1 eV, and their lifetimes, which would smooth peaks and dips, are left out.", "A reflectance is a flat surface's at normal incidence, and the colour is that of its mirror reflection in daylight. They and ε are means over polarisations. The film is free-standing and has that mean ε, and the sunlight is AM1.5G. The sphere is far smaller than the wavelength, and a value for a range is a mean over photon energy.", "The lowest plasmon is taken as the first energy at which ε₁ rises through zero with an ε₂ under 2, or under 5 if that zero is sharp. The strongest peak of energy loss can lie far higher. Over 8 eV ε₁ often grazes zero, so the plasmon can be many eV wide, and another zero could have counted. Its energy hasn't been tested against measurement."], "structure": {"cell": {"a": 7.585, "c": 5.269}, "sites": [["Nb", "2c", "1/3", "2/3", 0], ["Nb", "2d", "1/3", "2/3", 0.5], ["Nb", "6k", 0.2459, 0, 0.2497], ["Si", "6k", 0.3971, 0, 0.7448], ["B", "1a", 0, 0, 0]], "relaxed_in": "r²SCAN", "starting_structure": "a guess, made by putting other elements into another crystal's structure, and relaxing or resizing it with learned potentials"}, "values": {"unscreened_plasma_energy_of_free_electrons_eV": 3.12, "polarisation_of_plasmon_and_onset": "none, as they are those of the mean ε", "lowest_plasmon_eV": 20.15, "interband_onset_eV": null, "reflectance_percent": {"450 nm": 49, "550 nm": 52, "633 nm": 56, "650 nm": 57}, "permittivity_at_633_nm": {"ε1": 0.93, "ε2": 24}, "interband_ε2": {"0.5 eV": 67, "0.75 eV": 58, "1 eV": 40, "1.25 eV": 34, "1.5 eV": 27, "2 eV": 24, "3 eV": 17, "5 eV": 12}, "colour_CIELAB": {"L*": 78, "a*": 3, "b*": 4, "C*": 5}, "sunlight_absorbed_by_an_opaque_piece_percent": 43, "daylight_through_a_10_nm_film_percent": 22, "width_of_hyperbolic_range_eV": 0.0, "absorption_of_a_small_sphere_in_water_um2_per_um3": {"400 to 700 nm": 13, "700 to 1350 nm": 4.4}, "mean_interband_ε2_from_800_to_2500_nm": 44}, "ground_state": {"method": "r²SCAN", "program": "dft", "energy_above_hull_meV_per_atom": 0, "magnetic_order": "none"}, "notes_on_the_results": {"notes": ["The mean ε₁ first rises through zero at 0.56 eV, but with an ε₂ of 70 that is too damped to count as a plasmon. The lowest zero that is sharp, or has little loss, is the plasmon at 20.15 eV.", "The mean ε₂ of the transitions between bands is already over 1 at 0.3 eV, the lowest energy that is looked at, so no onset is given. A clear window, in which it stays under 1 just above the plasmon, is looked for only where the plasmon lies under 5 eV.", "At 633 nm, by axis, ε is −0.72 + 24i across c and 4.2 + 26i along c.", "The absorption of a small sphere of it in water has no strong, clear peak between 0.5 and 5 eV, but rises to 38 μm² per μm³ by 5 eV. The sphere's plasmon needs ε₁ near −3.5 and a small ε₂.", "From 5.13 eV to 5.75 eV, ε₁ is negative for one polarisation and positive for another, and that is the widest of several such stretches. But to count as hyperbolic it has to be larger in size than ε₂ in both, and no such range is 0.05 eV wide. Within that stretch it comes nearest at 5.40 eV, where ε is 0.98 + 11i across c and −1.1 + 12i along c."]}, "run_times": {"this_property": ["r²SCAN single point with independent-particle optics (17 atoms, 288 k-points, 211 bands, k·p interpolation between the k-points): 2.9 min on 4 vCPUs (AMD EPYC)."]}}